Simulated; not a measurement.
{"formula": "C14H24Si2", "space_group": "C2/m", "property": "effective masses", "method": {"name": "r²SCAN+rVV10 without spin–orbit coupling or phonons, as the bare bands' conductivity masses, averaged over each edge's carriers at 300 K", "program": "The DFT code and BoltzTraP2 26.3.1"}, "notes": ["A carrier's mass is the harmonic mean over directions.", "The distance to the next band is the least at one k-point, among the states within 0.1 eV of the edge.", "Values are capped at 50 mₑ. A heavier mass is only rough, and the interpolation's noise can make it far too light.", "Coordinates of k are in the reciprocal axes of the conventional cell.", "The remaining notes are on the crystal's structure and ground state.", "In a crystal of molecules, the gap in r²SCAN+rVV10 was typically 35 to 45% narrower than by G₀W₀ in our tests."], "values": {"electron_mass_mₑ": 3.2, "electron_masses_by_direction_mₑ": {"at 3° from c": 1.3, "along b": 9.6, "at 3° from the normal to the bc plane": 12}, "electron_density_of_states_mass_mₑ": 6.5, "effective_density_of_conduction_states_at_300_K_per_cm3": 4.1e+20, "conduction_bottom_at": "zone-boundary point k = (0.5, 0.5, 0)", "distance_to_the_next_conduction_band_eV": 0.14, "hole_mass_mₑ": 3.5, "hole_masses_by_direction_mₑ": {"along c": 1.4, "normal to the bc plane": 8.5, "along b": "over 50"}, "hole_density_of_states_mass_mₑ": 6.8, "effective_density_of_valence_states_at_300_K_per_cm3": 4.5e+20, "valence_top_at": "zone-boundary point k = (0.5, 0.5, −0.5)", "distance_to_the_next_valence_band_eV": 0.15}, "structure": {"cell": {"a": 13.772, "b": 10.44, "c": 5.53, "beta": 107.4}, "sites": [["Si", "4i", 0.1559, 0, 0.8725], ["C", "4g", 0, 0.3665, 0], ["C", "4i", 0.0377, 0, 0.9635], ["C", "4i", 0.2624, 0, 0.1739], ["C", "8j", 0.0449, 0.4333, 0.2234], ["C", "8j", 0.1582, 0.1482, 0.6852], ["H", "4g", 0, 0.2625, 0], ["H", "4i", 0.3361, 0, 0.1375], ["H", "8j", 0.0792, 0.3817, 0.3982], ["H", "8j", 0.1027, 0.1429, 0.4969], ["H", "8j", 0.1415, 0.2325, 0.7829], ["H", "8j", 0.2338, 0.1609, 0.6622], ["H", "8j", 0.2419, 0.4155, 0.7135]], "relaxed_in": "r²SCAN+rVV10", "starting_structure": "a measured one from the Crystallography Open Database"}, "ground_state": {"method": "r²SCAN+rVV10", "program": "dft", "energy_above_hull_meV_per_atom": 114, "magnetic_order": "none"}, "notes_on_the_results": {"notes": ["Holes, whose edge lies at the zone-boundary point k = (0.5, 0.5, −0.5): 1.37 mₑ along c, 8.50 normal to the bc plane and 2100 along b, with a harmonic mean of 3.53. Their density-of-states mass, with all bands and valleys, is 6.84 mₑ. At the edge's own wavevector, the next band lies 0.25 eV lower. Among the states within 0.1 eV of the edge, that vertical distance falls to about 0.15 eV.", "The remaining notes are on the crystal's structure and ground state.", "Its volume ends 8% smaller than in the measured structure from which it began. The calculation leaves out thermal and zero-point expansion."], "on_the_method": {"known_error": "We have no test on crystals of molecules or on bands as narrow as its electrons' and holes', whose masses depend strongly on the functional, and whose real carriers often hop as small polarons."}}, "run_times": {"this_property": ["r²SCAN+rVV10 single point with band energies, 5 runs (40 atoms, 30 k-points): from 9 s (bands at 44 k-points) to 28 s (bands at 320 k-points) on 16 vCPUs (AMD EPYC), summing to 90 s.", "BoltzTraP2, band interpolation and Boltzmann transport (40 atoms, 8 bands, 542 irreducible k-points): 5 s on 4 vCPUs (AMD EPYC).", "Together these used 24 vCPU-minutes."]}}